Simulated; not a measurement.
{"material": "amorphous Si₅₈Mg₄₂ oxide", "family": "silicate glasses and oxynitrides", "design": {"base": "Si", "second": "Mg", "second_percent": 42, "third": null, "third_percent": 0, "fourth": null, "fourth_percent": 0, "nitrogen": 0}, "nominal_atomic_percent": {"Mg": 16.28, "O": 61.24, "Si": 22.48}, "method": "The learned potential PET-MAD-S 1.6 cooled 6 melts of about 98 atoms (starting temperature 3600 to 4200 K) at 78 to 93 K/ps, with its pressure corrected to DFT's, to 45% of their starting temperature, and then to 300 K in a few ps. r²SCAN+rVV10 then relaxed each glass's atoms and volume at 0 K. Springs kept the hot anions from pairing. So fast a quench leaves more disorder than a real glass has, and the composition may really crystallise or unmix. VASP then calculated the cells in r²SCAN+rVV10 at one k-point, without spin. A cell counts as relaxed if no force is over 0.15 eV/Å. A learned potential proposes how the ions follow a strain or a field, and directions in which it slides are pinned. That can leave one cell's modulus a fifth too high. The moduli are Voigt's averages, an upper bound. Neighbours are counted within 1.32 times the cation's usual distance to its three nearest anions, and their means are over the cations. The mean bond length averages each kind of bond's median. The formation energy is from the elements' crystals and molecules, whose runs had their own cutoff and k-meshes, with no correction. The electrons' responses are plain r²SCAN's. The spectrum is of independent electrons on a finer mesh, with the empty bands raised by HSE06's shift. Tauc's line is fitted where α is 30,000 to 200,000 per cm, and no gap is given where it ends well below the cells' lowest transitions. The index is at 633 nm, from ε∞ in a finite field, with that spectrum's dispersion.", "check_against_measurements": {"summary": "Against measurements on dense films and bulk glasses of oxides and oxynitrides, this method's mean error, and its root-mean-square error in a change, were: density 1% low and 5% (45 cases); Young's modulus 18% low and 21% (29 cases); index 1% high and 3% (34 cases); dielectric constant κ 3% low and 37% (76 cases); Tauc gap 13% low and 23% (31 cases, and 1 with no value). Over amorphous materials of all sorts, they were 1% high and 2% for 50 bond lengths, and 1% high and 13% for 53 coordination numbers. No formation energy or thermal conductivity was compared.", "properties": {"density": {"bar": "met", "least_change_taken_as_resolved": "12%"}, "Young's modulus": {"bar": "missed, with an error in a change of 21% (23% among films), against a bar of 11% and 64% for predicting no change", "least_change_taken_as_resolved": "26%"}, "refractive index": {"bar": "missed, with an error in a change of 4.1% among films, against a bar of 3.5% and 19% for predicting no change", "least_change_taken_as_resolved": "7%"}, "dielectric constant κ": {"bar": "missed, with an error in a change of 37% (45% among films), against a bar of 15% and 90% for predicting no change", "least_change_taken_as_resolved": "57%"}, "Tauc gap": {"bar": "missed, with an error in a change of 23%, against a bar of 9% and 39% for predicting no change", "least_change_taken_as_resolved": "26%"}, "mean bond length": {"bar": "missed, with an error in a change of 2.7% among films, against a bar of 2% and 22% for predicting no change", "least_change_taken_as_resolved": "4%"}, "mean coordination number": {"bar": "missed, with an error in a change of 13% (15% among films), against a bar of 10% and 69% for predicting no change", "least_change_taken_as_resolved": "17%"}}}, "density_g_per_cm3": {"mean": 2.69, "standard_error": 0.031, "cells": 6}, "youngs_modulus_gpa": {"mean": 92.5, "standard_error": 5.108, "cells": 6}, "refractive_index": {"mean": 1.568, "standard_error": 0.009, "cells": 4}, "static_dielectric_constant": {"mean": 6.233, "standard_error": 0.136, "cells": 4}, "tauc_gap_ev": {"mean": 5.879, "standard_error": 0.093, "cells": 4}, "mean_coordination": {"mean": 4.341, "standard_error": 0.016, "cells": 6}, "mean_bond_length_angstrom": {"mean": 1.812, "standard_error": 0.002, "cells": 6}, "formation_energy_ev_per_atom": {"mean": -2.977, "standard_error": 0.004, "cells": 6}, "reuss_lower_bound_on_youngs_modulus_gpa": 79.99, "neighbours": {"Mg": {"O": {"number": 4.802, "median_distance_angstrom": 2.029}}, "O": {"Mg": {"number": 1.273, "median_distance_angstrom": 2.029}, "Si": {"number": 1.472, "median_distance_angstrom": 1.625}}, "Si": {"O": {"number": 4.008, "median_distance_angstrom": 1.625}}}, "spectrum": {"note": "Near and below the gap it includes the defect states that so fast a quench leaves.", "photon_energy_ev": [4.9, 5.4, 5.9, 6.4, 6.9, 7.4, 7.9, 8.4, 8.9], "epsilon_2": [0.0, 0.003, 0.026, 0.059, 0.148, 0.291, 0.432, 0.609, 0.795]}, "notes_on_the_results": {"remarks": ["HSE06's highest filled and lowest empty levels at Γ, which may be a defect's, lie 5.05, 5.39, 5.48, 5.28 eV apart in the cells. It puts the six levels on each side of the gap 1.14 eV further apart, on average, than r²SCAN does.", "Tauc's line is fitted to the cells' mean r²SCAN spectrum of independent electrons, raised by that much, where α is 30,000 to 200,000 cm⁻¹. α first reaches 10,000 cm⁻¹ at 6.35 eV and 100,000 cm⁻¹ at 7.95 eV.", "The cells' own indices are 1.576, 1.544, 1.566, 1.587, and those cells' mean density is 2.676 g/cm³."]}, "run_times": ["melt and quench on the learned potential PET-MAD-S 1.6 (with VASP's single points, to correct its pressure), 3 runs (98 atoms): 10,063 to 10,141 s each on 4 vCPUs (AMD EPYC).", "r²SCAN+rVV10 relaxation in VASP, 6 runs (98 to 101 atoms): 191 to 503 s each on 16 vCPUs (AMD EPYC, Intel Xeon).", "r²SCAN response to a field in VASP, 4 runs (98 atoms): 659 to 1,236 s each on 16 vCPUs (AMD EPYC, Intel Xeon).", "r²SCAN+rVV10 force constants in VASP, 4 runs (98 atoms): 422 to 551 s each on 16 vCPUs (AMD EPYC, Intel Xeon).", "r²SCAN+rVV10 elastic constants in VASP, 6 runs (98 to 101 atoms): 529 to 986 s each on 16 vCPUs (AMD EPYC, Intel Xeon).", "HSE06 levels in VASP, 4 runs (98 atoms): 94 to 182 s each on 16 vCPUs (AMD EPYC).", "r²SCAN optical spectrum in VASP, 4 runs (98 atoms): 309 to 784 s each on 16 vCPUs (AMD EPYC, Intel Xeon).", "melt and quench on the learned potential PET-MAD-S 1.6, 3 runs (98 to 101 atoms): 4,526 to 6,901 s each on 4 vCPUs (AMD EPYC)."]}